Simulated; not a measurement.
{"material": "amorphous SiO₂/largely crystalline HfO₂ with an oxide layer of 50% Ra and 50% Zr, at 10.9×10¹⁴ cations/cm²", "family": "thinner and thicker dipole layers between amorphous silica and largely crystalline hafnia", "design": {"dopant": "Ra", "codopant": "Zr", "share": 50, "cations": 12}, "added_cations_1e14_per_cm2": {"Ra": 5.44, "Zr": 5.44}, "method": "Learned potentials made this structure. NEP89 quenched the two films, and PET-MAD relaxed them, and then, with every mass set to 25 u, melted the middle of the stack at 5000 K, held it at 3200 K for 4.5 ps, cooled it to 1400 K in 9 ps and then to 100 K, and relaxed it. r²SCAN at 500 eV (PAW, Γ point, dipole correction) then relaxed it for up to 12 steps, towards 0.12 eV/Å. Atoms tagged 0 stayed where the potentials put them, and those tagged 2 moved as one body. The undoped stacks' and crystalline oxides' values were calculated beforehand in the DFT code, with the same PAW files. A threshold shift is the vacuum step of a blank, which is the same stack with a layer of HfO₂, less this stack's. The blank's layer has as many cations as this one. What HSE06 adds to the blank is taken from a blank with eight. No cell was tested for whether bonds still join the silica to the hafnia.", "check_against_measurements": "At this dose the method failed its check. With La, Al and Y, mean shifts from the blank were 0.37 V off, where predicting no shift gives 0.29, though the three came out in the measured order. From the stack with no layer, which wasn't the check's zero, they were 0.20 V off. The measured values were interpolated or scaled from other doses, and the other elements and quantities are unchecked at this one. No measured shift was compared for Ra. No measured shift was compared for Zr.", "limits": "There is no silicon channel, gate metal or fixed charge, and the layer was put at the interface by hand. The potentials have no explicit long-range electrostatics. PET-MAD's energies favour large dipoles more than r²SCAN's do, so it probably exaggerates differences between layers. The slab's free faces can set its gap. The melt's height is fixed by an assumed volume for each oxide, which the added thickness mostly repeats.", "note": "This is one small glass. Its step scatters from glass to glass by 0.6 to 1.2 V, depending on the layer, so only the mean of many is a prediction. A state's shares are as the DFT code divides it among the atoms, and another division would give other shares.", "zero_of_the_shifts": "The blank only adds HfO₂ to HfO₂, which should shift nothing, yet its vacuum step lies 0.41 ± 0.05 V from that of the stack with no layer, for an unknown cause. So the zero of these shifts is unsure by about that much, and those from the blank were mostly more negative than the measured ones.", "threshold_shift_of_all_cells_V": {"mean": -0.946, "standard_error": 0.072, "cells": 127, "mean_from_the_stack_with_no_layer": -0.534}, "r2SCAN": {"vacuum_step_hafnia_less_silica_eV": 0.32, "slab_gap_eV": 2.744, "highest_filled_state_shares": {"O": 0.92, "Si": 0.01, "Hf": 0.03, "Ra": 0.03, "Zr": 0.0}, "lowest_empty_state_shares": {"O": 0.6, "Si": 0.29, "Hf": 0.0, "Ra": 0.0, "Zr": 0.1}, "threshold_shift_V": -2.198, "largest_force_left_eV_per_angstrom": 0.109, "dopants": {"Ra": {"effective_coordination_number": 6.46, "oxygen_bond_angstrom": 2.816, "share_of_its_oxygens_on_Si": 0.27, "share_of_its_oxygens_on_Hf": 0.67}, "Zr": {"effective_coordination_number": 4.42, "oxygen_bond_angstrom": 2.032, "share_of_its_oxygens_on_Si": 0.42, "share_of_its_oxygens_on_Hf": 0.46}}, "Si_O_Si_bridges": 41, "oxygens_on_one_Si": 13, "O_O_bonds": 0}, "structure_from_the_learned_potentials": {"cell_angstrom": [10.5, 10.5, 31.0], "elements": "O O O O O O Si O O O O Si O Si O O O O O O Si Si O O O Si O O Si Si O O Si O O O Si Si O O O Si O Si O Si O O O O O Si Si Si O O Si Si O Si O Si O Si O O O Si O O O Si O O O Hf O O O Hf Hf Hf O O O Hf Hf O O O O O O O O O O O Hf O O Hf O Hf O Hf O O Hf Hf O O Hf O O Hf Hf Hf O O O O O Hf Hf Hf O O O O O O Hf O O O Hf Hf O O Hf Hf O O Ra O Ra Ra O O Zr O O O O O Zr Zr Ra O Zr O O O O O Zr O O O Ra O Ra Zr", "tags": "100011010110110101000100011010111101001101001011100110001101101100100010121122221211212212122221111112212112212121122112222121111212211211122212111111111111111111111111111111", "positions_angstrom": [[0.798, 6.357, 10.545], [0.661, 9.747, 8.063], [6.392, 0.08, 5.798], [7.056, 6.276, 7.688], [1.069, 2.614, 13.447], [6.583, 4.372, 9.525], [3.548, 4.322, 8.31], [6.729, 0.116, 15.653], [1.014, 5.761, 5.44], [6.143, 2.544, 14.837], [9.004, 9.518, 9.621], [2.032, 4.522, 5.739], [3.533, 6.456, 12.024], [7.357, 9.394, 9.685], [0.21, 8.219, 5.945], [8.709, 2.267, 9.406], [8.786, 9.761, 6.787], [3.594, 5.326, 9.586], [6.623, 9.384, 8.212], [3.448, 2.837, 8.957], [7.683, 5.137, 8.618], [4.271, 7.645, 12.907], [4.848, 4.446, 7.34], [6.923, 8.059, 5.862], [3.56, 4.6, 5.087], [10.319, 6.182, 9.393], [4.867, 4.247, 11.671], [0.083, 6.417, 7.851], [0.054, 9.971, 9.545], [8.781, 2.547, 7.812], [7.031, 7.968, 10.382], [0.525, 5.142, 13.346], [7.149, 1.291, 14.673], [5.877, 7.642, 12.665], [0.452, 0.403, 5.684], [0.375, 1.027, 9.946], [10.4, 6.648, 6.241], [6.131, 1.59, 6.365], [2.332, 4.107, 11.655], [8.489, 7.707, 12.623], [1.228, 3.154, 5.29], [0.908, 3.897, 12.415], [7.602, 1.926, 6.924], [0.953, 1.858, 6.251], [1.013, 9.184, 10.599], [5.069, 4.354, 5.734], [8.8, 5.784, 9.638], [4.015, 7.495, 14.475], [6.881, 0.647, 13.148], [2.431, 1.623, 6.86], [10.278, 2.245, 7.305], [9.795, 2.038, 10.602], [7.357, 1.191, 11.733], [3.51, 1.493, 8.052], [5.62, 2.829, 5.413], [5.017, 1.381, 7.519], [7.21, 7.21, 11.834], [6.444, 4.248, 11.127], [8.871, 6.285, 5.755], [3.486, 5.103, 11.185], [3.673, 8.946, 12.099], [7.275, 6.494, 6.096], [7.13, 5.56, 11.742], [2.26, 1.435, 13.418], [2.263, 4.556, 7.351], [8.531, 4.134, 7.68], [6.819, 0.182, 10.555], [10.399, 9.663, 6.617], [6.222, 5.468, 5.341], [3.064, 0.186, 8.862], [1.438, 0.24, 14.141], [7.186, 9.444, 6.677], [3.594, 1.943, 14.102], [4.03, 10.308, 25.901], [4.302, 9.228, 22.104], [9.293, 0.242, 21.62], [9.266, 2.662, 23.899], [7.526, 7.868, 25.855], [7.532, 10.311, 25.904], [5.777, 3.909, 25.483], [7.213, 7.126, 18.589], [7.529, 1.251, 24.378], [7.919, 1.468, 17.816], [5.836, 9.243, 20.19], [4.028, 2.615, 25.85], [10.026, 3.968, 22.294], [4.032, 6.496, 24.377], [9.279, 0.132, 24.09], [0.136, 9.217, 21.986], [4.027, 5.059, 25.909], [0.072, 6.788, 15.801], [2.272, 2.655, 23.898], [0.532, 5.055, 25.913], [9.274, 7.909, 23.898], [5.781, 0.132, 24.086], [7.495, 1.152, 22.212], [4.236, 4.193, 17.161], [2.145, 0.194, 20.648], [2.36, 2.285, 21.385], [0.307, 6.09, 22.279], [1.101, 3.976, 21.134], [5.782, 9.161, 25.476], [5.775, 2.659, 23.895], [9.045, 10.435, 17.834], [7.527, 5.06, 25.913], [9.29, 7.602, 21.674], [0.234, 1.246, 17.263], [0.522, 2.613, 25.854], [9.276, 3.91, 25.488], [5.806, 7.793, 21.68], [5.781, 5.38, 24.093], [3.978, 1.301, 22.285], [7.529, 6.499, 24.383], [8.684, 1.864, 14.72], [0.506, 9.074, 18.233], [2.283, 9.158, 25.476], [0.533, 6.493, 24.381], [1.512, 0.413, 18.699], [6.021, 6.559, 20.083], [2.288, 7.904, 23.891], [7.522, 2.617, 25.856], [4.036, 7.866, 25.849], [9.28, 5.383, 24.101], [2.295, 9.178, 21.996], [4.029, 1.246, 24.376], [2.466, 5.63, 21.404], [4.205, 6.484, 22.253], [7.554, 6.616, 22.301], [3.224, 5.468, 19.597], [0.538, 7.864, 25.848], [0.356, 1.705, 22.24], [2.281, 5.377, 24.091], [9.28, 9.162, 25.481], [2.186, 2.463, 19.227], [7.999, 9.151, 21.664], [0.53, 10.304, 25.907], [4.499, 5.87, 15.936], [5.653, 0.394, 21.413], [1.098, 3.787, 16.554], [2.277, 0.129, 24.087], [0.528, 1.245, 24.38], [2.278, 3.909, 25.483], [7.95, 8.779, 17.787], [5.782, 7.908, 23.891], [0.454, 7.913, 13.102], [2.613, 6.194, 16.693], [3.628, 8.057, 18.608], [6.018, 4.042, 21.425], [3.49, 3.881, 21.71], [0.769, 5.647, 18.543], [4.768, 3.626, 13.884], [6.883, 2.772, 11.624], [8.698, 3.903, 21.023], [9.734, 0.503, 19.725], [10.383, 3.408, 11.212], [2.17, 7.642, 20.861], [10.42, 1.067, 15.282], [2.796, 10.103, 10.748], [5.277, 1.54, 17.506], [3.11, 10.469, 17.804], [10.265, 7.131, 17.848], [5.777, 5.171, 14.593], [5.562, 1.745, 20.084], [8.451, 5.995, 17.566], [3.21, 4.707, 14.532], [5.698, 7.011, 17.139], [1.345, 5.267, 15.357], [2.571, 1.139, 11.85], [9.551, 9.945, 15.761], [9.07, 7.227, 19.742], [7.297, 8.224, 15.151], [8.984, 1.202, 11.722], [9.295, 3.564, 18.437], [2.476, 4.329, 18.162]]}, "structure_after_r2SCAN": {"cell_angstrom": [10.5, 10.5, 31.0], "elements": "O O O O O O Si O O O O Si O Si O O O O O O Si Si O O O Si O O Si Si O O Si O O O Si Si O O O Si O Si O Si O O O O O Si Si Si O O Si Si O Si O Si O Si O O O Si O O O Si O O O Hf O O O Hf Hf Hf O O O Hf Hf O O O O O O O O O O O Hf O O Hf O Hf O Hf O O Hf Hf O O Hf O O Hf Hf Hf O O O O O Hf Hf Hf O O O O O O Hf O O O Hf Hf O O Hf Hf O O Ra O Ra Ra O O Zr O O O O O Zr Zr Ra O Zr O O O O O Zr O O O Ra O Ra Zr", "tags": "100011010110110101000100011010111101001101001011100110001101101100100010121122221211212212122221111112212112212121122112222121111212211211122212111111111111111111111111111111", "positions_angstrom": [[0.844, 6.325, 10.512], [0.661, 9.747, 8.063], [6.392, 0.08, 5.798], [7.056, 6.276, 7.688], [0.866, 2.602, 13.277], [6.556, 4.392, 9.506], [3.548, 4.322, 8.31], [6.435, -0.193, 15.479], [1.014, 5.761, 5.44], [5.829, 2.318, 14.791], [8.987, 9.454, 9.599], [2.032, 4.522, 5.739], [3.463, 6.424, 11.983], [7.341, 9.382, 9.692], [0.21, 8.219, 5.945], [8.648, 2.227, 9.373], [8.786, 9.761, 6.787], [3.58, 5.333, 9.564], [6.623, 9.384, 8.212], [3.448, 2.837, 8.957], [7.683, 5.137, 8.618], [4.145, 7.574, 12.945], [4.848, 4.446, 7.34], [6.923, 8.059, 5.862], [3.56, 4.6, 5.087], [10.322, 6.173, 9.403], [4.782, 4.197, 11.636], [0.083, 6.417, 7.851], [0.033, 9.945, 9.555], [8.781, 2.547, 7.812], [6.93, 7.988, 10.397], [0.351, 5.148, 13.225], [6.84, 1.06, 14.608], [5.749, 7.587, 12.691], [0.452, 0.403, 5.684], [0.292, 1.009, 9.938], [10.4, 6.648, 6.241], [6.131, 1.59, 6.365], [2.247, 4.078, 11.582], [8.38, 7.694, 12.63], [1.228, 3.154, 5.29], [0.793, 3.922, 12.314], [7.602, 1.926, 6.924], [0.953, 1.858, 6.251], [0.986, 9.167, 10.602], [5.069, 4.354, 5.734], [8.791, 5.81, 9.623], [3.801, 7.35, 14.477], [6.66, 0.582, 13.01], [2.431, 1.623, 6.86], [10.278, 2.245, 7.305], [9.722, 2.031, 10.588], [7.277, 1.194, 11.697], [3.51, 1.493, 8.052], [5.62, 2.829, 5.413], [5.017, 1.381, 7.519], [7.099, 7.221, 11.857], [6.366, 4.248, 11.117], [8.871, 6.285, 5.755], [3.416, 5.077, 11.164], [3.547, 8.907, 12.189], [7.275, 6.494, 6.096], [7.03, 5.569, 11.723], [1.981, 1.38, 13.396], [2.263, 4.556, 7.351], [8.531, 4.134, 7.68], [6.811, 0.217, 10.46], [10.399, 9.663, 6.617], [6.222, 5.468, 5.341], [3.064, 0.186, 8.862], [1.084, 0.206, 14.052], [7.186, 9.444, 6.677], [3.277, 1.826, 14.181], [3.602, 9.96, 25.866], [3.905, 8.786, 21.901], [8.875, -0.013, 21.576], [8.838, 2.314, 23.865], [7.098, 7.52, 25.821], [7.104, 9.963, 25.869], [5.349, 3.561, 25.449], [6.644, 6.991, 18.696], [7.101, 0.903, 24.344], [7.397, 1.241, 17.732], [5.572, 8.504, 20.048], [3.6, 2.268, 25.816], [9.594, 3.636, 22.258], [3.604, 6.148, 24.343], [8.851, -0.216, 24.055], [-0.282, 8.939, 21.963], [3.598, 4.711, 25.874], [-0.372, 6.599, 15.744], [1.844, 2.307, 23.863], [0.104, 4.707, 25.878], [8.846, 7.561, 23.863], [5.353, -0.215, 24.051], [7.052, 0.857, 22.178], [3.782, 3.946, 17.104], [1.728, -0.161, 20.572], [1.979, 1.926, 21.338], [-0.148, 5.762, 22.244], [0.688, 3.612, 21.148], [5.354, 8.813, 25.441], [5.347, 2.311, 23.86], [8.564, 10.256, 17.775], [7.099, 4.712, 25.878], [8.864, 7.341, 21.659], [-0.251, 1.104, 17.307], [0.094, 2.265, 25.819], [8.848, 3.562, 25.453], [5.333, 7.178, 21.613], [5.353, 5.032, 24.059], [3.608, 0.885, 22.24], [7.101, 6.151, 24.348], [8.365, 1.682, 14.69], [0.026, 8.834, 18.213], [1.855, 8.81, 25.441], [0.105, 6.145, 24.346], [1.031, 0.18, 18.654], [5.656, 5.913, 20.08], [1.86, 7.557, 23.856], [7.094, 2.269, 25.821], [3.608, 7.518, 25.814], [8.852, 5.035, 24.066], [1.865, 8.857, 21.96], [3.601, 0.899, 24.341], [2.005, 5.251, 21.351], [3.724, 6.065, 22.236], [7.152, 6.304, 22.28], [2.681, 5.166, 19.524], [0.11, 7.516, 25.813], [-0.049, 1.349, 22.223], [1.853, 5.029, 24.056], [8.852, 8.814, 25.446], [1.77, 2.192, 19.182], [7.588, 8.912, 21.635], [0.102, 9.956, 25.872], [4.107, 5.674, 15.972], [5.316, -0.188, 21.351], [0.689, 3.503, 16.366], [1.849, -0.219, 24.052], [0.1, 0.897, 24.346], [1.85, 3.561, 25.449], [7.584, 8.558, 17.786], [5.354, 7.56, 23.856], [0.332, 8.014, 13.339], [2.198, 5.976, 16.632], [2.982, 7.801, 18.611], [5.625, 3.422, 21.332], [3.09, 3.511, 21.598], [0.255, 5.365, 18.368], [4.49, 3.491, 13.892], [6.838, 2.774, 11.554], [8.309, 3.54, 20.972], [9.246, 0.265, 19.684], [10.296, 3.453, 11.068], [1.685, 7.29, 20.901], [10.087, 0.947, 15.319], [2.788, 10.035, 10.773], [4.744, 1.168, 17.272], [2.523, 10.208, 17.631], [9.707, 6.917, 17.844], [5.477, 4.981, 14.681], [5.088, 1.003, 19.95], [7.909, 5.914, 17.518], [2.891, 4.572, 14.47], [5.185, 6.827, 17.227], [0.931, 5.102, 15.306], [2.421, 1.053, 11.849], [9.284, 9.772, 15.693], [8.605, 6.967, 19.756], [7.14, 7.761, 15.226], [8.908, 1.23, 11.727], [8.762, 3.393, 18.307], [2.006, 4.03, 18.073]]}, "run_times": ["melt and quench of 2 cells with the learned potential PET-MAD, 64 runs (174 atoms): 2,303 to 6,166 s each on 4 vCPUs (AMD EPYC, Intel Xeon).", "r²SCAN relaxation, 127 runs (174 atoms): 258 to 2,136 s each on 16 vCPUs (AMD EPYC, Intel Xeon).", "HSE06 single point, 4 runs (174 atoms): 678 to 1,135 s each on 16 vCPUs (AMD EPYC)."]}